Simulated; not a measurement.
{"fragment": "Al(iPr-amd)(CH3)", "formula": "AlC9H20N2", "abbreviations": {"iPr-amd": "N,N'-diisopropylacetamidinate, C8H17N2"}, "face": "η₂-CuAl(001)", "about": "Part of a network of reactions for the thermal atomic layer deposition of CuAl on itself. The slab was cut from the crystal at rev-vdW-DF2's lattice (a = 12.064, b = 4.085, c = 6.914 Å), and is 11.3 Å thick, with its lowest 70% of atoms held and Al and Cu outermost. That cell is monoclinic, with β = 124.9°. In rev-vdW-DF2 it had the lowest surface energy of 43 endings of 6 low-index faces that aren't polar, each in its smallest cell, at chemical potentials midway between those of the film's equilibria with its two neighbouring solids. In rev-vdW-DF2's tests of this slab with Cl, CO and an adatom, a finer k-mesh than the energies' moved an energy of adsorption by up to 0.02 eV (1.6%), a wider cell (where the site was the same) by 0.01 eV (1.1%), and more held layers by 0.05 eV (3.6%), where the percentages are of those energies' mean size. The film is taken to be this form of the crystal, though it may grow in another, or be amorphous.", "method": "Plane-wave PAW DFT. rev-vdW-DF2 made the structures and vibrations, from starts that learned potentials proposed, and r²SCAN+rVV10, optB88-vdW and RPBE are single points on those structures. optB88-vdW is close kin to rev-vdW-DF2, so their agreement shows little, and RPBE has no dispersion, so it binds large fragments too weakly. A star marks what is adsorbed. Each fragment is alone in its cell on a clean face, where a film that grows is crowded and rough. Energies are electronic, with no zero-point energy unless they say so. The slab is Al72Cu66, with its lowest 96 atoms held, in a cell of 1.48 nm² by 30 Å, with a dipole correction. Its k-mesh is 2×2 shifted for structures and 3×3 shifted for energies, which are extrapolated from a Gaussian smearing of 0.2 eV. Each energy had a search for lower electronic states. rev-vdW-DF2's also tested for a magnet, and the other methods have spin only where it found one. Free molecules and solids were relaxed in rev-vdW-DF2 too, in cells and meshes of their own, and each method has one cutoff for them and the slab. Atoms count as bonded within 1.22 times the sum of their covalent radii plus 0.1 Å, and hollows of different stacking aren't told apart. Wavenumbers are with the slab held still, so by the reduced mass the stretch of a bond to one of its atoms is too low, by up to about half where that atom is much the lighter.", "search": "The learned potential PET-MAD relaxed 112 starts, which were made by docking it at random sites. It then tried 96 changes to the lowest. Another learned potential relaxed 144 more starts. DFT relaxed 4 of the proposed structures.", "known_errors": ["Against 9 binding energies of H, O and small molecules on Ru, Rh and Ir, derived from measurements, the mean absolute error was 0.33 eV (29% of the mean size) in rev-vdW-DF2, 0.49 (43%) in r²SCAN+rVV10, 0.33 (29%) in optB88-vdW and 0.29 (25%) in RPBE. In rev-vdW-DF2, all of them were too strong. RPBE's error is mostly that of NH₃ and two alkanes, which it binds too weakly or not at all. In rev-vdW-DF2, 7 differences between them of over 0.2 eV (0.61 on average) were 25% off, and 100% had the right sign. So rev-vdW-DF2 missed our pass mark (0.2 eV and 25%, with differences under 50% off and 85% right in sign). Trends between faces are barely tested. No measured case had a halogen, a precursor or a large ligand, or was on Mo or a compound.", "In all 26 whole reactions that were checked against tabulated enthalpies (of metal halides, carbonyls and RuO₄), all four methods put the way from the gaseous precursor to the film too far uphill, by a mean 1.6 to 1.9 eV a molecule (47% to 57% of the mean size). Their spread doesn't show this error, and how it's shared among the steps is unknown.", "A random 75 early fragments were searched again, about three times as hard and from another seed. In rev-vdW-DF2 that found a state over 0.1 eV lower (3% of a mean formation energy) in 6 of them, by at most 0.8 eV. The larger ones among them had had about 50 to 65 starts on PET-MAD, where later ones have 112."], "first_starts_that_became_something_else_on_PET-MAD": {"Al(iPr-amd)* + CH3*": 2}, "formation_energy_eV": {"reaction": "Al(solid) + 9 CH4(g) + 2 NH3(g) → Al(iPr-amd)(CH3)* + 11 H2(g)", "rev-vdW-DF2": 4.46, "r²SCAN+rVV10": 5.3, "optB88-vdW": 3.99, "RPBE": 8.38, "range": "4.39 eV, 79% of their mean size (1.31 eV without RPBE)", "signs": "agree"}, "in_rev-vdW-DF2": {"bonded": "Al to 2 Al and 1 Cu; C to 1 Al; N to 1 Al (×2)", "bonds_to_the_slab_Å": {"Al1–Cu(s)": [2.38], "Al1–Al(s)": [2.9, 2.9], "C10–Al(s)": [2.11], "N11–Al(s)": [2.02], "N22–Al(s)": [2.02]}, "own_bonds_Å": {"Al1–C2": 1.98, "Al1–C10": 2.52, "C6–C10": 1.53, "Al1–N11": 1.97, "C10–N11": 1.57, "N11–C12": 1.5, "C12–C14": 1.53, "C12–C18": 1.53, "Al1–N22": 1.97, "C10–N22": 1.57, "N22–C23": 1.5, "C23–C25": 1.53, "C23–C29": 1.53}, "bader_charge_e": -1.03, "bader_charges_e": {"Al1": 2.18, "C2": -0.7, "C6": 0.02, "C10": -0.1, "N11": -1.46, "C12": 0.32, "C14": 0.0, "C18": -0.0, "N22": -1.46, "C23": 0.32, "C25": 0.0, "C29": 0.0}, "work_function_eV": {"clean": 4.1, "with_it": 3.46}, "d_band_centre_of_the_bonded_atoms_when_clean_eV": -3.42, "largest_move_of_a_slab_atom_Å": 0.5, "poses_and_their_eV_above_it_on_the_structures_mesh": [["Al to 2 Al and 1 Cu; C to 1 Al; N to 1 Al (×2)", 0.0], ["Al to 2 Al and 1 Cu; C to 1 Al; N to 1 Al (×2)", 0.32], ["Al to 1 Al and 1 Cu; N to 1 Al", 0.58], ["Al to 1 Al and 1 Cu; N to 1 Al", 0.6]], "structure_Å": "Al1 0.00 0.00 2.14; C2 -1.21 -0.41 3.65; H3 -1.56 -1.46 3.59; H4 -0.77 -0.26 4.65; H5 -2.12 0.21 3.59; C6 3.32 1.12 3.19; H7 2.88 0.97 4.19; H8 4.22 0.50 3.12; H9 3.66 2.16 3.12; C10 2.39 0.81 2.02; N11 1.07 1.66 2.07; C12 0.92 2.67 3.17; H13 1.31 2.21 4.10; C14 1.68 3.97 2.93; H15 2.72 3.83 2.61; H16 1.16 4.56 2.15; H17 1.69 4.58 3.85; C18 -0.55 3.00 3.42; H19 -0.62 3.75 4.23; H20 -1.01 3.45 2.52; H21 -1.14 2.13 3.71; N22 1.85 -0.67 2.07; C23 2.35 -1.56 3.17; H24 2.38 -0.96 4.10; C25 3.75 -2.14 2.93; H26 3.69 -2.93 2.15; H27 4.48 -1.39 2.60; H28 4.12 -2.62 3.84; C29 1.39 -2.72 3.41; H30 0.38 -2.39 3.71; H31 1.29 -3.35 2.51; H32 1.78 -3.36 4.22; Al(s) 1.60 -1.48 0.23; Al(s) 0.37 2.15 0.23; Cu(s) -0.58 -0.19 -0.16; Al(s) 3.51 1.19 0.28"}, "run_times": ["a search for a fragment's poses with the learned potential PET-MAD (170 atoms): 1,893 s on 16 vCPUs (AMD EPYC).", "relaxations with a learned potential, and not DFT (170 atoms): 48 s on one shared H100.", "rev-vdW-DF2 relaxation of a slab, 5 runs (138 to 170 atoms): 83 to 762 s each on 16 vCPUs (AMD EPYC, Intel Xeon).", "rev-vdW-DF2 single point on a slab, with a search for lower electronic states, 2 runs (138 atoms): 58 to 892 s each on 16 vCPUs (AMD EPYC, Intel Xeon).", "r²SCAN+rVV10 single point on a slab, with a search for lower electronic states, 2 runs (138 to 170 atoms): 311 to 373 s each on 16 vCPUs (AMD EPYC).", "optB88-vdW single point on a slab, with a search for lower electronic states, 2 runs (138 to 170 atoms): 230 to 238 s each on 16 vCPUs (Intel Xeon).", "RPBE single point on a slab, with a search for lower electronic states, 2 runs (138 to 170 atoms): 108 to 166 s each on 16 vCPUs (AMD EPYC, Intel Xeon).", "a run of the DFT code that needed more memory (170 atoms): 764 s on 16 vCPUs (AMD EPYC).", "rev-vdW-DF2 single point on a slab, with a search for lower electronic states (170 atoms): 423 s on 32 vCPUs (AMD EPYC).", "rev-vdW-DF2 force constants of an adsorbate by finite differences in the DFT code, 6 runs (170 atoms): 1,367 to 1,980 s each on 16 vCPUs (AMD EPYC, Intel Xeon)."]}